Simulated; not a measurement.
{"formula": "MgUB2O7", "space_group": "Pbcm", "property": "electric field gradients and quadrupole couplings", "method": {"name": "r²SCAN", "program": "dft", "known_error": "In our tests on 74 crystals, 83 quadrupole couplings of various elements lay typically 10% from the measured ones, and within 25% four times in five, though small ones can be far off."}, "notes": ["The gradients are for atoms at rest. Vzz is the tensor's principal value of largest size. A coupling is the size of eQVzz/h, for the isotope's tabulated quadrupole moment Q (Stone, IAEA, INDC(NDS)-0833, 2021). A site's number counts its element's sites in the structure's order. The gradients are calculated with harder PAW data than usual, which can change the gradients at elements other than U by about a tenth.", "Spin–orbit coupling is left out, which can move the gradients at and beside U. In our tests it moved some heavy elements' by next to nothing, and Bi's in Bi₂Se₃ by over half.", "The remaining notes are on the crystal's structure and ground state.", "Where empty 5f levels set the gap, that in r²SCAN can be far narrower than a hybrid functional's, and we haven't tested it against measurement.", "With spin–orbit coupling a gap in r²SCAN is usually too narrow, so it needn't be nearer the real one than the gap without."], "caution": "Some of these results are doubtful; see the notes after them.", "values": {"sites": {"Mg": {"Vzz_1e21_V_per_m2": 1.81, "asymmetry": 0.32, "isotope": "25Mg", "quadrupole_coupling_size_MHz": 8.7, "highest_NQR_line_MHz": 2.56}, "U": {"Vzz_1e21_V_per_m2": -87.2, "asymmetry": 0.94, "Vzz_axis": "at 90° to its shortest bond (to O)"}, "B1": {"Vzz_1e21_V_per_m2": 2.89, "asymmetry": 0.53, "isotope": "11B", "quadrupole_coupling_size_MHz": 2.83, "highest_NQR_line_MHz": 1.48}, "B2": {"Vzz_1e21_V_per_m2": 2.91, "asymmetry": 0.34, "isotope": "11B", "quadrupole_coupling_size_MHz": 2.85, "highest_NQR_line_MHz": 1.45}, "O1": {"Vzz_1e21_V_per_m2": 4.21, "asymmetry": 0.25, "isotope": "17O", "quadrupole_coupling_size_MHz": 2.6, "highest_NQR_line_MHz": 0.772}, "O2": {"Vzz_1e21_V_per_m2": 5.19, "asymmetry": 0.36, "isotope": "17O", "quadrupole_coupling_size_MHz": 3.21, "highest_NQR_line_MHz": 0.94}, "O3": {"Vzz_1e21_V_per_m2": 7.64, "asymmetry": 0.09, "isotope": "17O", "quadrupole_coupling_size_MHz": 4.73, "highest_NQR_line_MHz": 1.42}, "O4": {"Vzz_1e21_V_per_m2": 4.33, "asymmetry": 0.03, "isotope": "17O", "quadrupole_coupling_size_MHz": 2.68, "highest_NQR_line_MHz": 0.804}, "O5": {"Vzz_1e21_V_per_m2": 4.41, "asymmetry": 0.23, "isotope": "17O", "quadrupole_coupling_size_MHz": 2.73, "highest_NQR_line_MHz": 0.811}, "O6": {"Vzz_1e21_V_per_m2": 2.18, "asymmetry": 0.51, "isotope": "17O", "quadrupole_coupling_size_MHz": 1.35, "highest_NQR_line_MHz": 0.387}}}, "structure": {"cell": {"a": 7.345, "b": 9.777, "c": 7.888}, "sites": [["Mg", "4d", 0.2347, 0.0485, 0.25], ["U", "4d", 0.2233, 0.4478, 0.25], ["B", "4d", 0.129, 0.7419, 0.25], ["B", "4d", 0.4686, 0.7879, 0.25], ["O", "4d", 0.0189, 0.6317, 0.25], ["O", "4d", 0.0756, 0.8729, 0.25], ["O", "4d", 0.3157, 0.7024, 0.25], ["O", "4d", 0.3613, 0.2331, 0.25], ["O", "4d", 0.4567, 0.9265, 0.25], ["O", "8e", 0.2266, 0.0498, 0.5207]], "relaxed_in": "r²SCAN", "starting_structure": "a measured one from the Crystallography Open Database"}, "ground_state": {"method": "r²SCAN", "program": "dft", "energy_above_hull_meV_per_atom": 0, "magnetic_order": "none"}, "notes_on_the_results": {"notes": ["Where the asymmetry is near 1, Vzz's sign and axis say little.", "The remaining notes are on the crystal's structure and ground state.", "The ground state's band edges weren't searched for again with spin–orbit coupling, so its gap with that may be too wide."]}, "run_times": {"this_property": ["r²SCAN single point with electric field gradients (44 atoms, 72 k-points, 800 eV cutoff): 54 s on 16 vCPUs (AMD EPYC)."]}}